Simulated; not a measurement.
{"formula": "C18H13AuFP", "space_group": "P-1", "property": "band gap", "method": {"name": "HSE06, without phonons or spin–orbit coupling, but for the values that name the coupling", "program": "dft", "known_error": ""}, "notes": ["HSE06's band edges were sought on its k-mesh, at points where the ground state's bands lie at or near their edges, and where its own levels pointed to a narrower gap. So a place that symmetry doesn't fix is usually taken from those bands, and is only rough.", "The change that spin–orbit coupling makes to the gap is from HSE06 made self-consistent with it.", "Coordinates of k are in the reciprocal axes of the conventional cell."], "caution": "The crystal's structure or ground state is in some doubt; see the notes after the results.", "structure": {"cell": {"a": 9.147, "b": 9.649, "c": 10.041, "alpha": 87.78, "beta": 79.12, "gamma": 55.77}, "sites": [["Au", "2i", 0.1457, 0.3788, 0.0653], ["C", "2i", 0.0473, 0.3394, 0.3636], ["C", "2i", 0.0186, 0.5701, 0.7465], ["C", "2i", 0.0577, 0.6552, 0.5151], ["C", "2i", 0.122, 0.8116, 0.1807], ["C", "2i", 0.1389, 0.9421, 0.206], ["C", "2i", 0.2085, 0.4588, 0.7236], ["C", "2i", 0.2442, 0.5486, 0.4989], ["C", "2i", 0.3269, 0.0938, 0.6481], ["C", "2i", 0.3367, 0.118, 0.7814], ["C", "2i", 0.3348, 0.9529, 0.6082], ["C", "2i", 0.2751, 0.6471, 0.1545], ["C", "2i", 0.3583, -0.0021, 0.8727], ["C", "2i", 0.3552, 0.8342, 0.6999], ["C", "2i", 0.3688, 0.8561, 0.8321], ["C", "2i", 0.3198, 0.4488, 0.6022], ["C", "2i", 0.3085, 0.9091, 0.2035], ["C", "2i", 0.4445, 0.614, 0.1503], ["C", "2i", 0.4623, 0.7451, 0.1742], ["P", "2i", 0.3108, 0.3058, 0.8458], ["H", "2i", -0.0051, 0.732, 0.4352], ["H", "2i", -0.0097, 0.8373, 0.1813], ["H", "2i", 0.0204, 0.0704, 0.227], ["H", "2i", 0.2616, 0.5445, 0.1368], ["H", "2i", 0.3229, 0.9376, 0.5051], ["H", "2i", 0.31, 0.1853, 0.5757], ["H", "2i", 0.3623, 0.0178, 0.9771], ["H", "2i", 0.3581, 0.726, 0.6688], ["H", "2i", 0.3838, 0.7657, 0.9054], ["H", "2i", 0.3292, 0.5412, 0.4045], ["H", "2i", 0.3207, 1.0115, 0.2228], ["H", "2i", 0.4652, 0.3619, 0.5881], ["H", "2i", 0.436, 0.5137, 0.8722], ["F", "2i", 0.2294, 0.2362, 0.3529]], "relaxed_in": "r²SCAN+rVV10", "starting_structure": "a measured one from the Crystallography Open Database"}, "values": {"band_gap_eV": 3.81, "gap_type": "indirect", "valence_top_at": "zone-boundary point k = (0, 0, 0.5)", "conduction_bottom_at": "near k = (0.31, 0.63, 0.34)", "least_direct_gap_eV": 3.87, "least_direct_gap_at": "near k = (0.32, 0.58, 0.35)", "band_gap_with_spin_orbit_eV": 3.71, "least_direct_gap_with_spin_orbit_eV": 3.77}, "ground_state": {"method": "r²SCAN+rVV10", "program": "dft", "energy_above_hull_meV_per_atom": 217, "band_gap_eV": 3.09, "band_gap_with_spin_orbit_eV": 3.0, "magnetic_order": "none"}, "notes_on_the_results": {"notes": ["The remaining notes are on the crystal's structure and ground state.", "The crystal's relaxation moved far from the starting structure."]}, "run_times": {"this_property": ["HSE06 single point with band energies, 2 runs (68 atoms, 8 k-points): 47 s (bands at 3 k-points) and 53 s (bands at 6 k-points) on 32 vCPUs (Intel Xeon).", "HSE06+SOC single point with band energies (68 atoms, 8 k-points, bands at 3 k-points): 2.1 min on 32 vCPUs (AMD EPYC).", "Together these used 2.0 vCPU-hours."]}}